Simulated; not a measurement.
{"formula": "CrVMoO7", "space_group": "P-1", "property": "surface energy and band edges", "of": {"face": "(0 1 -1)", "termination": "half a plane of O, with Mo at 1.30 Å, 2 O at 2.30 Å, O at 2.62 Å, Cr at 3.18 Å, O at 3.62 Å, VO at 4.03 Å, half a plane of O at 4.28 Å and 2 O at 4.73 Å beneath it as cut"}, "method": {"name": "r²SCAN+U (U = 1 eV on Cr, 1 eV on V and 2.7 eV on Mo) on a slab", "program": "dft"}, "notes": ["The cut isn't flat, but goes round some atoms.", "The cut breaks 3.4 Cr–O (1.94 Å) and 3.4 Mo–O (1.86 Å) bonds per nm², for the two new faces together.", "With a U, the d or f electrons at a face may have several states, and no other was sought.", "The slab is bare and stoichiometric. A learned potential (PET-OMat) chose its cut and starting positions, from which r²SCAN+U relaxed it, with its middle held.", "The remaining notes are on the crystal's structure and ground state.", "In our tests on oxides, the gap in r²SCAN with a U missed measured ones by 0.5 eV on average, and was about as often too wide as too narrow.", "r²SCAN+U can choose the wrong magnetic order, or give one to a crystal that really has none."], "caution": "Some of these results are doubtful; see the notes after them.", "values": {"surface_energy_J_per_m2": null, "ionisation_energy_eV": null, "electron_affinity_eV": null}, "structure": {"cell": {"a": 5.523, "b": 6.608, "c": 7.867, "alpha": 83.85, "beta": 90.49, "gamma": 78.26}, "sites": [["Cr", "2i", 0.1733, 0.3124, 0.0951], ["V", "2i", 0.3112, 0.7605, 0.164], ["Mo", "2i", 0.2874, 0.7898, 0.6091], ["O", "2i", 0.0591, 0.6822, 0.7181], ["O", "2i", 0.108, 0.6235, 0.0745], ["O", "2i", 0.2062, 0.0123, 0.1119], ["O", "2i", 0.2091, 0.0538, 0.5973], ["O", "2i", 0.3366, 0.7034, 0.3926], ["O", "2i", 0.4105, 0.3092, 0.9149], ["O", "2i", 0.437, 0.2911, 0.2649]], "relaxed_in": "r²SCAN+U (U = 1 eV on Cr, 1 eV on V and 2.7 eV on Mo)", "starting_structure": "a measured one from the Crystallography Open Database", "slab": {"atoms": 120, "thickness_A": 14.1, "surface_cell": {"a": 11.04, "b": 11.54, "gamma": 68.4}}}, "ground_state": {"method": "r²SCAN+U", "program": "dft", "energy_above_hull_meV_per_atom": 5, "magnetic_order": "antiferromagnetic"}, "notes_on_the_results": {"notes": ["More than 3.5 Å below the face, neighbouring atoms move 0.5 Å against each other as the slab relaxes, so it may no longer be a piece of this crystal. So its figures are unreliable, and none is given as a value."], "on_the_method": {"known_error": "None applies, since it gives no value."}}, "run_times": {"this_property": ["The learned potential PET-OMat, first guess at the structure, which DFT may not use (40 atoms): 14 s on 4 vCPUs (AMD EPYC).", "The learned potential PET-OMat, screening and relaxations of candidate slabs, 5 runs: from 8 s (at most 96 atoms) to 18 min (at most 200 atoms, 8 faces) on 16 vCPUs (AMD EPYC), summing to 35 min.", "r²SCAN+U relaxation in a fixed cell, 5 runs (4 k-points, spin-polarised, cell with vacuum): from 95 s (80 atoms, 6 steps) to 5.1 min (120 atoms, 7 steps) on 16 vCPUs, summing to 14 min.", "r²SCAN+U single point, 10 runs (spin-polarised): from 14 s (40 atoms, 20 k-points) to 2.5 min (120 atoms, 9 k-points, cell with vacuum) on 16 vCPUs (AMD EPYC), summing to 11 min.", "r²SCAN+U single point with band energies, 3 runs (spin-polarised): from 14 s (40 atoms, 18 k-points, bands at 1 k-point) to 3.2 min (120 atoms, 4 k-points, bands at 14 k-points, cell with vacuum) on 16 vCPUs (AMD EPYC), summing to 6.3 min.", "HSE06 single point with band energies (40 atoms, 18 k-points, bands at 2 k-points, spin-polarised): 54 s on 32 vCPUs (AMD EPYC).", "HSE06 single point, 2 runs (80 atoms, 4 k-points, spin-polarised, cell with vacuum): 5.1 to 7.3 min each on 16 vCPUs.", "Together these used 22 vCPU-hours.", "These runs were for 3 cuts of its faces together."]}}